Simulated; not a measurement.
{"formula": "ZnTe", "space_group": "F-43m", "property": "sound speeds, the Debye temperature, and rough estimates of the thermal conductivity", "method": {"name": "Christoffel's equation for sound, starting from the crystal as relaxed in r²SCAN", "program": "dft", "run_in": "r²SCAN", "by_quantity": ["Debye temperature, longitudinal speed of sound, transverse speed of sound: r²SCAN, from the elastic constants"], "in_general": "The elastic constants, from strained cells in the ground state's own method, give the speeds and the Debye temperature. Cahill's model gives the conductivity of a glass, and Slack's formula a rough one for the crystal, with no scattering calculated and the anharmonicity guessed from Poisson's ratio. In our test on 51 measured crystals, with r²SCAN's elastic constants, Slack's was typically off by a factor of 2.6, either way. The ground state's own program gives the stresses. Our own scripts fit the elastic constants to them, and apply the published formulas."}, "structure": {"cell": {"a": 6.116}, "sites": [["Zn", "4a", 0, 0, 0], ["Te", "4c", 0.25, 0.25, 0.25]], "relaxed_in": "r²SCAN", "starting_structure": "a measured one from the Crystallography Open Database"}, "values": {"longitudinal_sound_speed_of_a_polycrystal_in_km/s": 3.85, "shear_sound_speed_of_a_polycrystal_in_km/s": 2.12, "Debye_mean_of_the_sound_speeds_in_km/s": 2.34, "highest_sound_speed_in_any_direction_in_km/s": 4.1, "lowest_sound_speed_in_any_direction_in_km/s": 1.71, "acoustic_impedance_of_a_polycrystal_in_MRayl": 21.6, "Debye_temperature_from_the_elastic_constants_in_K": 228, "least_lattice_thermal_conductivity_at_300_K_by_Cahill's_model_in_W/(m_K)": 0.46, "lattice_thermal_conductivity_at_300_K_by_Slack's_formula_in_W/(m_K)": 8.3}, "notes_on_the_results": {"notes": ["Sound, from the elastic constants by the DFT code's r²SCAN: in a polycrystal 3.85 km/s lengthwise and 2.12 in shear, from a bulk modulus of 49.5 GPa, a shear modulus of 25.2 GPa and a density of 5.60 g/cm³. Its acoustic impedance is 21.6 MRayl.", "The three waves' speeds in km/s are 3.57, 2.45 and 2.45 along a. Over all directions they range from 1.71 to 4.10.", "Debye temperature: 228 K, from a mean speed of 2.34 km/s, which is over the single crystal's directions and weights the slowest waves most.", "Cahill's model gives 0.46 W/(m K) at 300 K for the conductivity that its lattice would have as a glass, which is roughly the least that it could have.", "Slack's formula gives 8.3 W/(m K) at 300 K, for 2 atoms in the primitive cell and a Grüneisen parameter of 1.67, which is only guessed from Poisson's ratio, 0.28. No scattering of phonons was calculated."]}, "run_times": {"this_calculation": ["r²SCAN relaxation in a fixed cell for the elastic constants, 2 runs (2 atoms, 7×7×7 k-mesh, 3 steps): 10 s each on 4 vCPUs (Intel Xeon)."]}}